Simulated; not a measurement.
{"formula": "La2PdPt3Sn4", "space_group": "P-4m2", "property": "Bader charges", "method": {"name": "r²SCAN, with Bader's analysis of the density", "program": "our DFT code", "known_error": "In our tests on over 100 crystals, our DFT code's and VASP's mean charges of an element differed by 0.01 e in the median, and by about 0.3 e at most, in perchlorates, where our DFT code's match a calculation with all the electrons."}, "notes": ["Sites are numbered by element in the order of the structure's list, and are given only where an element's atoms differ by 0.05 e or more.", "A Bader charge is not an oxidation state: in a salt it's usually smaller, and in an alloy it also counts how the atoms share the space.", "Our own script averages the atoms' charges, and gives any maximum of the density on a bond between two like atoms of a non-metal or metalloid to those atoms.", "Electrons between the atoms, as in an electride, count as an atom's unless the density has a maximum there.", "The values leave out spin–orbit coupling."], "values": {"mean_charges_e": {"La": 1.64, "Pd": -0.74, "Pt": -1.42, "Sn": 0.43}, "charges_of_unlike_sites_e": {"Pt1": -1.22, "Pt2": -1.52, "Sn1": 0.49, "Sn2": 0.49, "Sn3": 0.37}, "mean_basin_volumes_Å3": {"La": 23.1, "Pd": 21.4, "Pt": 26.2, "Sn": 20.3}}, "structure": {"cell": {"a": 4.63, "c": 10.603}, "sites": [["La", "2g", 0, 0.5, 0.245], ["Pd", "1a", 0, 0, 0], ["Pt", "1b", 0.5, 0.5, 0], ["Pt", "2g", 0, 0.5, 0.6275], ["Sn", "1c", 0.5, 0.5, 0.5], ["Sn", "1d", 0, 0, 0.5], ["Sn", "2g", 0, 0.5, 0.8748]], "relaxed_in": "r²SCAN", "starting_structure": "a calculated one from the Alexandria database"}, "ground_state": {"method": "r²SCAN", "program": "our DFT code", "energy_above_hull_meV_per_atom": 2, "magnetic_order": "none"}, "run_times": {"this_property": ["Our DFT code, r²SCAN single point with Bader charges (10 atoms, 384 k-points): 48 s on 4 vCPUs (AMD EPYC)."]}}